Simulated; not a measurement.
{"formula": "Ca5InAl2", "space_group": "I4/mcm", "property": "Bader charges", "method": {"name": "r²SCAN, with Bader's analysis of the density", "program": "our DFT code", "known_error": "In our tests on over 100 crystals, our DFT code's and VASP's mean charges of an element differed by 0.01 e in the median, and by about 0.3 e at most, in perchlorates, where our DFT code's match a calculation with all the electrons."}, "notes": ["A Bader charge is not an oxidation state: in a salt it's usually smaller, and in an alloy it also counts how the atoms share the space.", "Our own script averages the atoms' charges, and gives any maximum of the density on a bond between two like atoms of a non-metal or metalloid to those atoms.", "Electrons between the atoms, as in an electride, count as an atom's unless the density has a maximum there."], "caution": "The crystal's structure or ground state is in some doubt; see the notes after the results.", "structure": {"cell": {"a": 8.205, "c": 15.074}, "sites": [["Ca", "4c", 0, 0, 0], ["Ca", "16l", 0.177, 0.677, 0.1427], ["In", "4a", 0, 0, 0.25], ["Al", "8h", 0.3902, 0.8902, 0]], "relaxed_in": "r²SCAN", "starting_structure": "a calculated one from the Alexandria database"}, "values": {"mean_charges_e": {"Ca": 1.29, "In": -2.76, "Al": -1.84}, "mean_basin_volumes_Å3": {"Ca": 18.0, "In": 70.9, "Al": 46.3}}, "ground_state": {"method": "r²SCAN", "program": "our DFT code", "energy_above_hull_meV_per_atom": 25, "magnetic_order": "ferromagnetic", "kind_of_order_is_decided_in_this_method": false}, "notes_on_the_results": {"notes": ["The remaining notes are on the crystal's structure and ground state.", "The magnetic order is undecided, since no order with opposed spins was tried. DFT often gives a metal weak moments that the real one lacks, so this one's may not be real."]}, "run_times": {"this_property": ["Our DFT code, r²SCAN single point with Bader charges, 2 runs (16 atoms, 200 k-points, spin-polarised): 50 to 60 s each on 16 vCPUs (AMD EPYC)."]}}